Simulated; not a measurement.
{"fragment": "Al(EtCp)Cl2", "formula": "AlC7H9Cl2", "abbreviations": {"EtCp": "ethylcyclopentadienyl, C7H9"}, "face": "IrAl(110)", "about": "Part of a network of reactions for the thermal atomic layer deposition of IrAl on itself. The slab was cut from the crystal at rev-vdW-DF2's lattice (a = 3.006 Å), and is 6.5 Å thick, with its lowest 50% of atoms held and Al and Ir outermost. In rev-vdW-DF2 it had the lowest surface energy, by only 1 to 3%, of 8 endings of 5 low-index faces that aren't polar, each in its smallest cell, at chemical potentials midway between those of the film's equilibria with its two neighbouring solids. In rev-vdW-DF2's tests of this slab with Cl, CO and an adatom, a finer k-mesh than the energies' moved an energy of adsorption by up to 0.04 eV (2.2%), a wider cell (where the site was the same) by 0.02 eV (1.0%), and more held layers by 0.08 eV (4.1%), where the percentages are of those energies' mean size.", "method": "Plane-wave PAW DFT. rev-vdW-DF2 made the structures and vibrations, from starts that learned potentials proposed, and r²SCAN+rVV10, optB88-vdW and RPBE are single points on those structures. optB88-vdW is close kin to rev-vdW-DF2, so their agreement shows little, and RPBE has no dispersion, so it binds large fragments too weakly. A star marks what is adsorbed. Each fragment is alone in its cell on a clean face, where a film that grows is crowded and rough. Energies are electronic, with no zero-point energy unless they say so. The slab is Al56Ir56, with its lowest 56 atoms held, in a cell of 1.79 nm² by 25 Å, with a dipole correction. Its k-mesh is 2×2 shifted for structures and 2×2 shifted for energies, which are extrapolated from a Gaussian smearing of 0.2 eV. Each energy had a search for lower electronic states. rev-vdW-DF2's also tested for a magnet, and the other methods have spin only where it found one. Free molecules and solids were relaxed in rev-vdW-DF2 too, in cells and meshes of their own, and each method has one cutoff for them and the slab. Atoms count as bonded within 1.22 times the sum of their covalent radii plus 0.1 Å, and hollows of different stacking aren't told apart. Wavenumbers are with the slab held still, so by the reduced mass the stretch of a bond to one of its atoms is too low, by up to about half where that atom is much the lighter.", "search": "The learned potential PET-MAD relaxed 112 starts, which were made by docking it at random sites. It then tried 96 changes to the lowest. Another learned potential relaxed 144 more starts. DFT relaxed 3 of the proposed structures.", "known_errors": ["Against 9 binding energies of H, O and small molecules on Ru, Rh and Ir, derived from measurements, the mean absolute error was 0.33 eV (29% of the mean size) in rev-vdW-DF2, 0.49 (43%) in r²SCAN+rVV10, 0.33 (29%) in optB88-vdW and 0.29 (25%) in RPBE. In rev-vdW-DF2, all of them were too strong. RPBE's error is mostly that of NH₃ and two alkanes, which it binds too weakly or not at all. In rev-vdW-DF2, 7 differences between them of over 0.2 eV (0.61 on average) were 25% off, and 100% had the right sign. So rev-vdW-DF2 missed our pass mark (0.2 eV and 25%, with differences under 50% off and 85% right in sign). Trends between faces are barely tested. No measured case had a halogen, a precursor or a large ligand, or was on Mo or a compound.", "In all 26 whole reactions that were checked against tabulated enthalpies (of metal halides, carbonyls and RuO₄), all four methods put the way from the gaseous precursor to the film too far uphill, by a mean 1.6 to 1.9 eV a molecule (47% to 57% of the mean size). Their spread doesn't show this error, and how it's shared among the steps is unknown.", "A random 75 early fragments were searched again, about three times as hard and from another seed. In rev-vdW-DF2 that found a state over 0.1 eV lower (3% of a mean formation energy) in 6 of them, by at most 0.8 eV. The larger ones among them had had about 50 to 65 starts on PET-MAD, where later ones have 112."], "first_starts_that_became_something_else_on_PET-MAD": {"Al(EtCp)Cl* + Cl*": 54, "Al(EtCp)* + 2 Cl*": 4, "AlCl2* + cyclo[C(CH2CH3)CCHCHCH]* + H*": 1, "Al(CH3CH2C(CH)CHCHCH)Cl2*": 1}, "adsorption_energy_eV": {"reaction": "Al(EtCp)Cl2(g) → Al(EtCp)Cl2*", "rev-vdW-DF2": -3.17, "r²SCAN+rVV10": -3.62, "optB88-vdW": -2.97, "RPBE": -1.12, "range": "2.50 eV, 92% of their mean size (0.65 eV without RPBE)", "signs": "agree"}, "formation_energy_eV": {"reaction": "Al(solid) + 7 CH4(g) + 2 HCl(g) → Al(EtCp)Cl2* + 10.5 H2(g)", "rev-vdW-DF2": 1.55, "r²SCAN+rVV10": 1.82, "optB88-vdW": 1.51, "RPBE": 4.79, "range": "3.28 eV, 136% of their mean size (0.31 eV without RPBE)", "signs": "agree"}, "desorption": {"about": "Whole, by detailed balance with an ideal gas, assuming that every collision sticks with no barrier, on 15 sites a nm². It may react sooner. The adsorbate's atoms vibrate harmonically on a rigid slab, with imaginary modes and those under 50 cm⁻¹ raised to that, which understates the entropy of what is loosely bound.", "°C": [200, 300, 400], "rev-vdW-DF2_zero_point_change_on_adsorbing_eV": -0.02, "free_energy_of_adsorption_at_10_Pa_eV": {"rev-vdW-DF2": [-1.66, -1.34, -1.03], "r²SCAN+rVV10": [-2.11, -1.79, -1.48], "optB88-vdW": [-1.45, -1.14, -0.83], "RPBE": [0.4, 0.71, 1.02]}, "log10_rate_constant_per_s": {"rev-vdW-DF2": [-13.9, -8.1, -4.0], "r²SCAN+rVV10": [-18.7, -12.0, -7.4], "optB88-vdW": [-11.7, -6.3, -2.5], "RPBE": [8.0, 10.0, 11.4], "range": [26.7, 22.0, 18.8], "range_without_RPBE": [7.0, 5.7, 4.9]}}, "in_rev-vdW-DF2": {"bonded": "Al to 1 Al and 1 Ir; C to 1 Ir (×4); C to 1 Al; Cl to 1 Ir", "bonds_to_the_slab_Å": {"Al1–Ir(s)": [2.45], "Al1–Al(s)": [2.67], "C9–Ir(s)": [2.26], "C10–Al(s)": [2.29], "C12–Ir(s)": [2.21], "C14–Ir(s)": [2.23], "C16–Ir(s)": [2.22], "Cl18–Ir(s)": [2.57]}, "own_bonds_Å": {"C2–C6": 1.53, "C6–C9": 1.52, "Al1–C10": 2.16, "C9–C10": 1.53, "C10–C12": 1.51, "C12–C14": 1.45, "C9–C16": 1.45, "C14–C16": 1.5, "Al1–Cl18": 2.27, "Al1–Cl19": 2.14}, "bader_charge_e": -0.28, "bader_charges_e": {"Al1": 2.22, "C2": 0.02, "C6": 0.05, "C9": -0.1, "C10": -0.72, "C12": -0.12, "C14": -0.17, "C16": -0.16, "Cl18": -0.68, "Cl19": -0.81}, "work_function_eV": {"clean": 5.18, "with_it": 4.98}, "d_band_centre_of_the_bonded_atoms_when_clean_eV": -1.7, "largest_move_of_a_slab_atom_Å": 0.16, "wavenumbers_cm-1": "49 67 77 97 99 116 164 170 174 190 200 223 244 277 349 357 371 416 457 499 570 590 628 734 778 826 861 875 932 932 945 959 998 1026 1037 1040 1110 1164 1172 1255 1270 1298 1307 1339 1360 1412 1442 1452 2869 2889 2943 2949 3010 3017 3044 3052 3063", "poses_and_their_eV_above_it_on_the_structures_mesh": [["Al to 1 Al and 1 Ir; C to 1 Ir (×4); C to 1 Al; Cl to 1 Ir", 0.0], ["Al to 1 Al and 1 Ir; C to 1 Ir (×4); C to 1 Al; Cl to 1 Ir", 0.04], ["Al to 1 Al and 1 Ir; C to 1 Ir (×4); C to 1 Al; Cl to 1 Ir", 0.26]], "structure_Å": "Al1 0.00 0.00 2.04; C2 -3.77 0.43 4.32; H3 -2.75 0.14 4.61; H4 -3.96 1.45 4.68; H5 -4.47 -0.24 4.83; C6 -3.98 0.33 2.80; H7 -5.05 0.47 2.56; H8 -3.72 -0.70 2.48; C9 -3.17 1.35 2.02; C10 -1.65 1.39 2.21; H11 -1.48 1.16 3.29; C12 -1.27 2.84 1.98; H13 -0.37 3.23 2.47; C14 -2.47 3.65 1.91; H15 -2.53 4.64 2.37; C16 -3.65 2.72 1.92; H17 -4.57 3.04 2.42; Cl18 -1.21 -1.89 2.39; Cl19 1.10 0.40 3.84; Al(s) -1.44 0.90 -0.01; Ir(s) 1.00 0.04 -0.19; Ir(s) -3.87 1.80 -0.08; Ir(s) -1.49 3.53 -0.10; Ir(s) -1.48 -1.71 -0.16"}, "notes_on_the_results": {"doubts": ["It has a ring that lies on the slab, and holds its Al by only one carbon, so it's well on the way to splitting."]}, "run_times": ["a search for a fragment's poses with the learned potential PET-MAD (131 atoms): 1,047 s on 16 vCPUs (AMD EPYC).", "relaxations with a learned potential, and not DFT (131 atoms): 32 s on one shared H100.", "rev-vdW-DF2 relaxation of a slab, 4 runs (112 to 131 atoms): 81 to 780 s each on 16 vCPUs (AMD EPYC, Intel Xeon).", "rev-vdW-DF2 single point on a slab, with a search for lower electronic states, 3 runs (112 to 131 atoms): 57 to 543 s each on 16 vCPUs (AMD EPYC).", "r²SCAN+rVV10 single point on a slab, with a search for lower electronic states, 2 runs (112 to 131 atoms): 173 to 245 s each on 16 vCPUs (AMD EPYC).", "optB88-vdW single point on a slab, with a search for lower electronic states, 2 runs (112 to 131 atoms): 68 to 75 s each on 16 vCPUs (AMD EPYC).", "RPBE single point on a slab, with a search for lower electronic states, 2 runs (112 to 131 atoms): 43 to 50 s each on 16 vCPUs (AMD EPYC).", "rev-vdW-DF2 force constants of an adsorbate by finite differences in the DFT code, 4 runs (131 atoms): 608 to 3,007 s each on 16 vCPUs (AMD EPYC, Intel Xeon)."]}